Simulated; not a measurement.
{"formula": "Er3Al5O12", "space_group": "Ia-3d", "property": "sound speeds, the Debye temperature, and rough estimates of the thermal conductivity", "method": {"name": "Christoffel's equation for sound, starting from the crystal as relaxed in BEEF-vdW", "program": "VASP 6.6.1", "run_in": "BEEF-vdW", "by_quantity": ["Debye temperature, longitudinal speed of sound, transverse speed of sound: BEEF-vdW, from the elastic constants"], "in_general": "The elastic constants, from strained cells in the ground state's own method, give the speeds and the Debye temperature. Cahill's model gives the conductivity of a glass, and Slack's formula a rough one for the crystal, with no scattering calculated and the anharmonicity guessed from Poisson's ratio. In our test on 51 measured crystals, with r²SCAN's elastic constants, Slack's was typically off by a factor of 2.6, either way. The ground state's own program gives the stresses. Our own scripts fit the elastic constants to them, and apply the published formulas.", "caveats": ["Our PAW files hold the 4f electrons of Er in the core, as those of a trivalent ion, so its 4f moments and levels are left out unless a method treats that shell by name."]}, "values": {"longitudinal_sound_speed_of_a_polycrystal_in_km/s": 7.1, "shear_sound_speed_of_a_polycrystal_in_km/s": 4.13, "Debye_mean_of_the_sound_speeds_in_km/s": 4.58, "highest_sound_speed_in_any_direction_in_km/s": 7.14, "lowest_sound_speed_in_any_direction_in_km/s": 4.05, "acoustic_impedance_of_a_polycrystal_in_MRayl": 44.3, "Debye_temperature_from_the_elastic_constants_in_K": 613, "least_lattice_thermal_conductivity_at_300_K_by_Cahill's_model_in_W/(m_K)": 1.36, "lattice_thermal_conductivity_at_300_K_by_Slack's_formula_in_W/(m_K)": 5.6}, "structure": {"cell": {"a": 12.078}, "sites": [["Er", "24c", 0.125, 0, 0.25], ["Al", "16a", 0, 0, 0], ["Al", "24d", 0.375, 0, 0.25], ["O", "96h", 0.03, 0.0511, 0.6494]], "relaxed_in": "BEEF-vdW", "starting_structure": "a measured one from the Crystallography Open Database"}, "notes_on_the_results": {"notes": ["Sound, from the elastic constants by VASP's BEEF-vdW: in a polycrystal 7.10 km/s lengthwise and 4.13 in shear, from a bulk modulus of 173 GPa, a shear modulus of 106 GPa and a density of 6.25 g/cm³. Its acoustic impedance is 44.3 MRayl.", "The three waves' speeds in km/s are 7.03, 4.18 and 4.18 along a. Over all directions they range from 4.05 to 7.14.", "Debye temperature: 613 K, from a mean speed of 4.58 km/s, which is over the single crystal's directions and weights the slowest waves most.", "Cahill's model gives 1.36 W/(m K) at 300 K for the conductivity that its lattice would have as a glass, which is roughly the least that it could have.", "Slack's formula gives 5.6 W/(m K) at 300 K, for 80 atoms in the primitive cell and a Grüneisen parameter of 1.47, which is only guessed from Poisson's ratio, 0.24. No scattering of phonons was calculated."]}, "run_times": {"this_calculation": ["The learned potential PET-OMat, finite-difference Hessian to precondition DFT's relaxation, 2 runs (80 atoms): 20 to 21 s each on 4 vCPUs (AMD EPYC).", "VASP, BEEF-vdW relaxation in a fixed cell for the elastic constants, 2 runs (80 atoms, 3×3×3 k-mesh, 3 steps): 22 to 30 min each on 32 vCPUs (Intel Xeon).", "Together these used 28 vCPU-hours."]}}